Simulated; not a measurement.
{"formula": "CaLa2MgRu", "space_group": "P4/mmm", "property": "Mössbauer parameters", "of": {"nucleus": "99Ru"}, "method": {"name": "r²SCAN", "program": "dft", "known_error": "In our tests its isomer shifts missed 11 measured ones by 0.06 mm/s on average, of a range of 1.9."}, "notes": ["The parameters are for atoms at rest. Velocities are for the γ ray of 89.4 keV. The coupling is eQVzz, for the excited level's tabulated quadrupole moment Q of +231 mb (Stone, IAEA, INDC(NDS)-0833, 2021).", "The isomer shift is against Ru metal, from the density at the nucleus by a straight line that is fitted to the measured shifts of 11 sites. Four of those are complex ions, which we calculated in salts of our own choice. We haven't compared this nucleus's calculated couplings with measured ones."], "structure": {"cell": {"a": 5.403, "c": 5.531}, "sites": [["Ca", "1a", 0, 0, 0], ["La", "2e", 0, 0.5, 0.5], ["Mg", "1c", 0.5, 0.5, 0], ["Ru", "1d", 0.5, 0.5, 0.5]], "relaxed_in": "r²SCAN", "starting_structure": "a calculated one from the Alexandria database"}, "values": {"sites": {"Ru": {"isomer_shift_mm_per_s": -0.04, "quadrupole_coupling_mm_per_s": -1.32, "Vzz_1e21_V_per_m2": -17.1, "asymmetry": 0, "Vzz_axis": "along c (towards a neighbouring Mg)"}}}, "ground_state": {"method": "r²SCAN", "program": "dft", "energy_above_hull_meV_per_atom": 85, "magnetic_order": "none"}, "notes_on_the_results": {"notes": ["By Löwdin's projections, Ru's d orbitals hold 7.68 electrons, and dxy + dx²−y² − (dxz + dyz)/2 − dz² is −0.14, with z along the axis of Vzz. These counts move charge from anions to cations, so they compare only between sites with like neighbours, and to about 0.03 electron. A positive imbalance makes Vzz more positive, but uneven p orbitals, which aren't counted, often outweigh it."]}, "run_times": {"this_property": ["r²SCAN single point with electric field gradients, 2 runs (5 atoms): 19 s (1,134 k-points) and 30 s (2,420 k-points) on 4 vCPUs (AMD EPYC).", "r²SCAN single point (5 atoms, 588 k-points): 16 s on 4 vCPUs (AMD EPYC).", "Together these used 4.3 vCPU-minutes."]}}